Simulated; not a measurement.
{"formula": "MgCd4S5", "space_group": "R3m", "property": "Seebeck coefficient against doping and temperature", "of": {"carriers": "holes"}, "method": {"name": "Boltzmann equation at a constant relaxation time, on r²SCAN's bands with spin–orbit coupling and without rVV10", "program": "The DFT code and BoltzTraP2 26.3.1", "known_error": "In our only tests with gaps over 1 eV in r²SCAN, on three oxides and TiCoSb, whose gaps reach 2.2 eV, it fell short of all 14 measured coefficients, typically by a third. Our checks add no k-points between the lines that a note describes, so a value can occasionally be off by several times what they show, above all where many bands cross near an edge, as in a supercell."}, "notes": ["Each mass is that of one parabolic band with as many holes and the same conductivity or Seebeck coefficient.", "While one sign of carrier conducts, the coefficient depends on how the relaxation time changes with energy, and not on its length. The second set of values has scattering in proportion to the density of states, which in doped crystals missed measurements by more, nearly always falling short, and sometimes had the wrong sign.", "Doping only moves the Fermi level in the static crystal's bands, which is crude at 10²¹ per cm³. Phonon drag and polarons are left out, and whether the crystal can be so doped or so heated isn't calculated.", "The remaining notes are on the crystal's structure and ground state.", "The gap in r²SCAN+rVV10 is typically 20 to 30% too narrow, by our tests."], "caution": "Some of these results are doubtful; see the notes after them.", "values": {"net_doping_per_cm3": [1e+18, 1e+19, 1e+20, 1e+21], "seebeck_coefficient_microvolt_per_K": {"300 K": [567, 370, 179, 62], "600 K": [655, 457, 263, 117], "900 K": [721, 523, 328, 161]}, "seebeck_coefficient_with_scattering_by_density_of_states_microvolt_per_K": {"300 K": [521, 327, 152, 14], "600 K": [604, 406, 212, 55], "900 K": [653, 455, 260, 93]}, "seebeck_coefficient_by_axis_microvolt_per_K": {"a": {"300 K": [567, 369, 178, 57], "600 K": [649, 451, 256, 110], "900 K": [713, 515, 320, 156]}, "c": {"300 K": [603, 410, 260, 105], "600 K": [786, 588, 391, 171], "900 K": [816, 618, 417, 202]}}, "conductivity_over_relaxation_time_1e18_per_ohm_m_s": {"300 K": [0.02, 0.2, 2.0, 17], "600 K": [0.019, 0.19, 1.9, 17], "900 K": [0.018, 0.18, 1.8, 17]}, "conductivity_over_relaxation_time_by_axis_1e18_per_ohm_m_s": {"a": {"300 K": [0.03, 0.3, 3.0, 23], "600 K": [0.027, 0.27, 2.7, 23], "900 K": [0.025, 0.25, 2.5, 22]}, "c": {"300 K": [0.0012, 0.012, 0.12, 5.3], "600 K": [0.0026, 0.026, 0.29, 5.9], "900 K": [0.0042, 0.043, 0.45, 6.3]}}, "undoped_seebeck_coefficient_microvolt_per_K": {"900 K": -760}, "undoped_seebeck_coefficient_with_scattering_by_density_of_states_microvolt_per_K": {"900 K": -1007}, "undoped_seebeck_coefficient_by_axis_microvolt_per_K": {"a": {"900 K": -682}, "c": {"900 K": -972}}, "undoped_conductivity_over_relaxation_time_1e18_per_ohm_m_s": {"900 K": 7.2e-05}, "undoped_conductivity_over_relaxation_time_by_axis_1e18_per_ohm_m_s": {"a": {"900 K": 7.9e-05}, "c": {"900 K": 5.8e-05}}, "undoped_carriers_of_each_sign_per_cm3": {"900 K": 520000000000000.0}, "fermi_level_below_the_valence_band_top_eV": {"300 K": [-0.1, -0.04, 0.03, 0.2], "600 K": [-0.26, -0.14, -0.02, 0.18], "900 K": [-0.45, -0.27, -0.08, 0.15]}, "conductivity_mass_in_electron_masses": {"300 K": [1.4, 1.4, 1.4, 1.7], "600 K": [1.5, 1.5, 1.5, 1.6], "900 K": [1.6, 1.6, 1.6, 1.7]}, "seebeck_mass_in_electron_masses": {"300 K": [1.8, 1.8, 1.7, 2.1], "600 K": [1.7, 1.7, 1.8, 2.2], "900 K": [1.9, 1.9, 2.0, 2.3]}, "highest_power_factor_over_relaxation_time_1e10_W_per_m_K2_s": {"300 K": 6.5, "600 K": 23, "900 K": 44}, "doping_at_that_power_factor_per_cm3": {"300 K": 1e+20, "600 K": 1e+21, "900 K": 1e+21}, "seebeck_coefficient_at_that_power_factor_microvolt_per_K": {"300 K": 161, "600 K": 117, "900 K": 161}, "gap_of_these_bands_eV": 1.82}, "structure": {"cell": {"a": 4.108, "c": 50.325}, "sites": [["Mg", "3a", 0, 0, 0], ["Cd", "3a", 0, 0, 0.2], ["Cd", "3a", 0, 0, 0.398], ["Cd", "3a", 0, 0, 0.6008], ["Cd", "3a", 0, 0, 0.7991], ["S", "3a", 0, 0, 0.1497], ["S", "3a", 0, 0, 0.3476], ["S", "3a", 0, 0, 0.5506], ["S", "3a", 0, 0, 0.7488], ["S", "3a", 0, 0, 0.9515]], "relaxed_in": "r²SCAN+rVV10", "starting_structure": "a calculated one from the Alexandria database"}, "ground_state": {"method": "r²SCAN+rVV10", "program": "dft", "energy_above_hull_meV_per_atom": 16, "magnetic_order": "none"}, "notes_on_the_results": {"notes": ["The bands have a gap of 1.82 eV, against a gap of 1.83 eV without spin–orbit coupling.", "The sums count the calculated bands' states within 1.2 eV of the band edges, with BoltzTraP2's limit on the Fermi function's argument (fd._FD_XMAX) set to 60. For the second set, our script finds the mean squared velocity at each energy in bins of 0.005 meV, on up to eight randomly shifted k-meshes.", "BoltzTraP2 interpolated the bands from 617 k-points that symmetry leaves distinct, and misses further points near the edges by about 1 meV. The crystal's lattice planes lie up to 16.8 Å apart, so each k-point near a band edge was put on a line of 16 across the zone, at right angles to those planes. As a check, the sums were repeated with lines of half as many, and with a Fourier series that is smoother from one line to the next, each time with other random shifts. That changes the given tables of Seebeck coefficients and conductivities by 2% or less, with a coefficient's size taken as at least 86 μV/K and at most 500.", "The undoped values hang on the gap, and the coefficient above all on the assumption that electrons and holes have the same relaxation time. At 900 K they hold only for a perfect crystal, since a real one's defects can outnumber so few carriers. At 300 and 600 K so few carriers cross the gap that they aren't given.", "The values without an axis are for grains of all orientations side by side. It can conduct under 5% as well along c as it does at best, so the coefficient there is of little use.", "The highest power factor is sought among the dopings of 10¹⁷ to 10²¹ per cm³ that give the coefficient the carriers' own sign, and leave the Fermi level within 0.5 eV of the gap. At 600 and 900 K it is still rising at one of those limits."]}, "run_times": {"this_property": ["r²SCAN single point, 2 runs (10 atoms): 7 s (49 k-points) and 14 s (196 k-points) on 4 vCPUs (AMD EPYC).", "r²SCAN single point with band energies, 2 runs (10 atoms, 49 k-points): 8 s (bands at 3 k-points) and 14 s (bands at 28 k-points) on 4 vCPUs (AMD EPYC).", "r²SCAN+SOC single point with band energies, 6 runs (10 atoms, 49 k-points): from 17 s (bands at 27 k-points) to 2.1 min (bands at 181 k-points) on 16 vCPUs, summing to 5.0 min.", "BoltzTraP2, band interpolation and Boltzmann transport, 3 runs (10 atoms, 24 bands): from 50 s (317 irreducible k-points) to 80 s (617 irreducible k-points) on 4 vCPUs (AMD EPYC), summing to 3.0 min.", "Together these used 95 vCPU-minutes."]}}